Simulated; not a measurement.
{"formula": "Ti8AlBi2", "space_group": "C2/m", "property": "electric field gradients and quadrupole couplings", "method": {"name": "r²SCAN", "program": "dft", "known_error": "In our tests on 74 crystals, none a known magnet or with a U, 83 quadrupole couplings lay typically 10% from the measured ones, but small ones can be far off, and in four salts with nearly degenerate d orbitals Fe's Mössbauer splittings were mostly 1.6 to 3 times too large."}, "notes": ["The gradients are for atoms at rest. Vzz is the tensor's principal value of largest size. A coupling is the size of eQVzz/h, for the isotope's tabulated quadrupole moment Q (Stone, IAEA, INDC(NDS)-0833, 2021, and for Bi arXiv:2503.19488). A site's number counts its element's sites in the structure's order. The gradients are calculated with harder PAW data than usual, which can change the gradients at elements other than Bi by about a tenth.", "Spin–orbit coupling is left out, which can move the gradients at and beside Bi. In our tests it moved some heavy elements' by next to nothing, and Bi's in Bi₂Se₃ by over half.", "The gradients are those of the magnetic state, whose order, uneven filling of the orbitals or slight distortion can give a site a gradient or an asymmetry that the structure's symmetry forbids. Where it makes a site's atoms differ, the largest is given. An NQR line leaves out the hyperfine field of that order, which would split it.", "The remaining notes are on the crystal's structure and ground state.", "r²SCAN can give a metal moments that are too large, or that the real one lacks, and can choose the wrong order."], "caution": "Some of these results are doubtful; see the notes after them.", "values": {"sites": {"Ti1": {"Vzz_1e21_V_per_m2": -4.01, "asymmetry": 0.58, "isotope": "49Ti", "quadrupole_coupling_size_MHz": 24.0, "highest_NQR_line_MHz": 4.95}, "Ti2": {"Vzz_1e21_V_per_m2": 1.63, "asymmetry": 0.17, "isotope": "49Ti", "quadrupole_coupling_size_MHz": 9.74, "highest_NQR_line_MHz": 2.08}, "Ti3": {"Vzz_1e21_V_per_m2": -5.52, "asymmetry": 0.35, "isotope": "49Ti", "quadrupole_coupling_size_MHz": 33.0, "highest_NQR_line_MHz": 6.97}, "Ti4": {"Vzz_1e21_V_per_m2": -2.37, "asymmetry": 0.36, "isotope": "49Ti", "quadrupole_coupling_size_MHz": 14.1, "highest_NQR_line_MHz": 2.99}, "Al": {"Vzz_1e21_V_per_m2": -0.44, "asymmetry": 0.48, "isotope": "27Al", "quadrupole_coupling_size_MHz": 1.57, "highest_NQR_line_MHz": 0.451}, "Bi": {"Vzz_1e21_V_per_m2": 16.5, "asymmetry": 0.04, "Vzz_axis": "towards a neighbouring Ti", "isotope": "209Bi", "quadrupole_coupling_size_MHz": 169, "highest_NQR_line_MHz": 28.1}}}, "structure": {"cell": {"a": 15.979, "b": 3.872, "c": 7.096, "beta": 110.24}, "sites": [["Ti", "4i", 0.0754, 0, 0.4433], ["Ti", "4i", 0.1709, 0, 0.9256], ["Ti", "4i", 0.3657, 0, 0.8025], ["Ti", "4i", 0.4593, 0, 0.2416], ["Al", "2a", 0, 0, 0], ["Bi", "4i", 0.2915, 0, 0.3384]], "relaxed_in": "r²SCAN", "starting_structure": "a calculated one from the Alexandria database"}, "ground_state": {"method": "r²SCAN", "program": "dft", "energy_above_hull_meV_per_atom": 48, "magnetic_order": "antiferromagnetic"}, "notes_on_the_results": {"notes": ["By Löwdin's projections, Bi's p orbital along the axis of Vzz holds 1.26 electrons, and the two across it 1.31 each on average. These counts move charge from anions to cations, so they compare only between sites with like neighbours, and to about 0.03 electron. In our tests an imbalance of under 0.2 electron followed the gradient poorly.", "At Ti1, Ti2, Ti3, Ti4 and Al, a coarser mesh of k-points may change the gradient by up to a quarter, or by 0.04 × 10²¹ V/m² where it is small.", "The remaining notes are on the crystal's structure and ground state.", "In its magnetic order, a distortion strains the crystal by up to 0.3% and shifts atoms by up to 0.02 Å, which is averaged out in the structure that is given."]}, "run_times": {"this_property": ["r²SCAN single point with electric field gradients (22 atoms, 486 k-points, spin-polarised, 800 eV cutoff): 7.5 min on 32 vCPUs (AMD EPYC).", "r²SCAN single point with electric field gradients (22 atoms, 245 k-points, spin-polarised, 800 eV cutoff): 9.3 min on 16 vCPUs (AMD EPYC).", "r²SCAN single point (22 atoms, 240 k-points, spin-polarised): 3.2 min on 16 vCPUs (AMD EPYC).", "Together these used 7.3 vCPU-hours."]}}